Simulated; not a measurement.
{"formula": "SrMg2AuGa", "space_group": "I4mm", "property": "orbital make-up of the electronic states", "method": {"name": "r²SCAN, with Löwdin's projections of the states", "program": "our DFT code", "known_error": "In our tests on 61 crystals, our DFT code and VASP agreed within 0.05 eV on a centre and 1 point on a share nine times in ten, but another choice of orbitals often changes a share by 10 to 60% of itself, and typically moves a centre by 0.1 eV, or by 0.3 for an early metal's d and 0.7 for a metal's p."}, "notes": ["Our DFT code projects the states on free atoms' orbitals, made orthogonal by Löwdin's method, and our own script averages over energy, so counts and shares are approximate.", "A shell's centre is the mean energy of the middle 80% of its filled states, over all its element's atoms, and its marks are the means around their 10% and 90% points. Its count includes its share of the bonds, so a formally empty shell has one too.", "Energies are from the Fermi level, and states are counted down to −12 eV, or −17 for Ga 4s and Ga 4p. A shell may have gaps between its marks, so its centre is a mean and needn't be a level. Weight in a distant band can pull a mark far out, and the centre too.", "Densities of states are of both spins, and are converged to about 5%, except beside narrow peaks and in dips. Those at the Fermi level are averaged over about 0.1 eV, so beside a steep edge they take in its tail.", "The rest of the states lies in shells that aren't named, such as most elements' outer s, or in no orbital, as between the atoms. Most metals' empty p shells aren't projected on, so their neighbours' counts and shares take in part of that weight.", "The empty d shell of Sr is projected on for the shares, and not for the counts.", "The d shell of Sr is wide enough to take in part of the neighbours' states, so its weight at the Fermi level can be too high.", "These states are calculated without spin–orbit coupling, which would split Au 5d."], "values": {"filled_shells": {"Au 5d": {"electrons_per_atom": 9.8, "centre_eV": -4.9, "lower_mark_eV": -5.3, "upper_mark_eV": -4.5}, "Ga 4s": {"electrons_per_atom": 1.7, "centre_eV": -6.08, "lower_mark_eV": -7.6, "upper_mark_eV": -2.2}, "Ga 4p": {"electrons_per_atom": 3.3, "centre_eV": -1.72, "lower_mark_eV": -4.6, "upper_mark_eV": -0.3}}, "states_at_the_fermi_level_per_eV_per_atom": 0.62, "mean_states_per_eV_per_atom_in_ranges_from_the_fermi_level": {"−1.5 to 0 eV": 0.45, "−0.3 to 0 eV": 0.58, "0 to 0.3 eV": 0.61, "0 to 1.5 eV": 0.39}, "shares_at_the_fermi_level_percent": {"Ga 4p": 38, "Sr 4d": 27, "Au 5d": 2, "Ga 4s": 1, "the rest": 32}, "states_at_the_fermi_level_per_eV_per_atom_of_its_element": {"Sr 4d": 0.82, "Au 5d": 0.067, "Ga 4s": 0.041, "Ga 4p": 1.18}}, "structure": {"cell": {"a": 4.468, "c": 11.962}, "sites": [["Sr", "2a", 0, 0, 0], ["Mg", "4b", 0, 0.5, 0.2496], ["Au", "2a", 0, 0, 0.6117], ["Ga", "2a", 0, 0, 0.3947]], "relaxed_in": "r²SCAN", "starting_structure": "a calculated one from the Open Quantum Materials Database"}, "ground_state": {"method": "r²SCAN", "program": "our DFT code", "energy_above_hull_meV_per_atom": 45, "magnetic_order": "none"}, "notes_on_the_results": {"notes": ["Within 1.5 eV of the Fermi level the density of states, per eV and atom and averaged over about 0.1 eV, is highest (0.62) at +0.05 eV. It stays above half of that from −1.38 to +0.97 eV. Within 1.5 eV of the Fermi level it is lowest (0.24) at +1.30 eV."]}, "run_times": {"this_property": ["Our DFT code, r²SCAN single point with density of states, 2 runs (5 atoms, 9×9×9 k-mesh, 16×16×16 k-mesh for the density of states): 19 to 23 s each on 16 vCPUs (AMD EPYC).", "Of these, the runs added for the analysis of the shells (methods run: r²SCAN) used 6.1 vCPU-minutes.", "Of these, the runs added for the analysis of the Fermi level (methods run: r²SCAN) used 5.1 vCPU-minutes.", "A calculation may also rest on runs that weren't added for it."]}}